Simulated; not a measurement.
{"formula": "AgSnTeO6", "space_group": "C2/c", "property": "electronic permittivity and Born charges", "method": {"name": "HSE06 perturbation theory, with the ions held, on the structure from r²SCAN, in its magnetic order and averaged over that order's domains", "program": "dft", "known_error": "In our tests of HSE06 on 15 magnetic insulators, beside four in which it gave no value or didn't finish, the electronic permittivity was typically 6% from the measured one, and no crystal's mean error was much over 10%, except in two compounds of Eu, whose values were 20 and 51% too high, but no tested crystal had a moment on a 4d or 5d metal."}, "notes": ["The indices and the reflectance, at normal incidence, hold well below the gap and above the vibrations, and the polarisability is by Clausius and Mossotti's relation. A single permittivity is a mean over directions, and the single index and the reflectance follow from the mean electronic permittivity. The principal indices are listed lowest first, and the birefringence is their spread.", "Tensors have x along a and y in the plane of a and b, and a Born tensor is that of the atom at its site's listed position, with a row for each direction of the field. An element's sites are numbered in the structure's order.", "The structure's stability wasn't tested in HSE06.", "The values leave out spin–orbit coupling.", "The remaining notes are on the crystal's structure and ground state.", "r²SCAN can choose the wrong magnetic order, or give one to a crystal that really has none."], "caution": "Some of these results are doubtful; see the notes after them.", "structure": {"cell": {"a": 5.2, "b": 9.409, "c": 9.543, "beta": 91.58}, "sites": [["Ag", "4a", 0, 0, 0], ["Sn", "4e", 0, 0.3049, 0.25], ["Te", "4e", 0, 0.6352, 0.25], ["O", "8f", 0.1466, 0.4796, 0.36], ["O", "8f", 0.1772, 0.2248, 0.8605], ["O", "8f", 0.1978, 0.149, 0.3668]], "relaxed_in": "r²SCAN", "starting_structure": "a calculated one from the Alexandria database"}, "values": {"electronic_permittivity": 4.92, "refractive_index": 2.22, "principal_refractive_indices": [2.09, 2.19, 2.366], "birefringence": 0.276, "reflectance_below_the_gap": 0.143, "electronic_polarisability_Å3_per_formula_unit": 15.8, "electronic_permittivity_tensor": [[5.41, 0, 0.34], [0, 4.37, 0], [0.34, 0, 4.98]], "born_charges_e": [{"site": "Ag", "mean": 2.66, "tensor": [[2.97, -0.64, 0.14], [-0.51, 2.13, 0], [0.2, 0.44, 2.88]]}, {"site": "Sn", "mean": 4.16, "tensor": [[4.07, 0, 0.07], [0, 5.15, 0], [0.75, 0, 3.26]]}, {"site": "Te", "mean": 5.36, "tensor": [[6.66, 0, 0.09], [0, 4.71, 0], [-1.24, 0, 4.7]]}, {"site": "O1", "mean": -2.1, "tensor": [[-2.15, 0.07, -0.97], [-0.02, -2.26, -0.11], [-0.85, 0.1, -1.91]]}, {"site": "O2", "mean": -1.94, "tensor": [[-2.26, 0.36, 0.16], [0.42, -1.99, 0.49], [0.2, 0.35, -1.58]]}, {"site": "O3", "mean": -2.04, "tensor": [[-2.44, 0.05, 0.66], [-0.09, -1.74, 0.51], [0.8, 0.6, -1.93]]}]}, "ground_state": {"method": "r²SCAN", "program": "dft", "energy_above_hull_meV_per_atom": 40, "magnetic_order": "antiferromagnetic"}, "notes_on_the_results": {"notes": ["Where the gap without exact exchange is narrow or closed, as it is here, HSE06's electronic permittivity can be far off.", "The remaining notes are on the crystal's structure and ground state.", "The crystal's relaxation began in space group P-31c with 18 atoms in the primitive cell, and didn't keep that symmetry.", "Against the structure on which the magnetic orders were first compared, the lowest one's relaxation strains the crystal by up to 2.6% and shifts atoms by up to 0.35 Å.", "Without a U, the gap in r²SCAN of a compound with moments on an open d shell can be several times too narrow."]}, "run_times": {"this_property": ["HSE06 single point (18 atoms, 40 k-points, spin-polarised): 53 s on 16 vCPUs (AMD EPYC).", "HSE06 DFPT permittivity and Born charges with their ground state (18 atoms, 40 k-points, further k-points of its own for the field's response, spin-polarised): 29 min on 32 vCPUs (Intel Xeon).", "Together these used 16 vCPU-hours."]}}